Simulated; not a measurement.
{"formula": "BaV2SiO8", "space_group": "P-3", "property": "refractive index and optical absorption", "method": {"name": "r²SCAN by independent particles, moved to HSE06's gap, without excitons, local fields, phonons or spin–orbit coupling", "program": "dft", "known_error": "In our tests on 54 crystals with direct gaps over 1.2 eV, it missed the refractive index measured below the gap by 3% on average, while Abbe numbers were about a quarter too high, and absorption near the edge was often only half the measured."}, "notes": ["The onsets share the error of HSE06's gap. In our tests on 35 oxides of early transition metals to which it gave over 4 eV, HSE06's gap was always wider than the measured one, mostly an edge of absorption, by 1.0 eV on average.", "The remaining notes are on the crystal's structure and ground state.", "In our tests on thirteen oxides of pentavalent V, the gap in r²SCAN was from 13% narrower than the measured one to 30% wider, and more often wider."], "structure": {"cell": {"a": 5.181, "c": 7.133}, "sites": [["Ba", "1a", 0, 0, 0], ["V", "2d", "1/3", "2/3", 0.285], ["Si", "1b", 0, 0, 0.5], ["O", "2d", "1/3", "2/3", 0.0532], ["O", "6g", 0.0841, 0.3065, 0.3522]], "relaxed_in": "r²SCAN", "starting_structure": "a calculated one from the Alexandria database"}, "values": {"refractive_index_at_long_wavelengths": 1.96, "electronic_permittivity": 3.83, "refractive_index_at_589_nm": 2.01, "refractive_index_at_589_nm_by_polarisation": {"across c": 2.0, "along c": 2.03}, "birefringence_at_long_wavelengths": 0.036, "birefringence_at_589_nm": 0.036, "abbe_number": 27, "onset_of_direct_absorption_at_1_per_μm_eV": 4.97, "onset_above_band_gap_eV": 0.11, "onset_of_direct_absorption_at_10_per_μm_eV": 5.07, "direct_absorption_at_589_nm_per_μm": 0, "efficiency_of_an_ideal_solar_cell_0.5_μm_thick_by_direct_absorption_percent": 0.0}, "ground_state": {"method": "r²SCAN", "program": "dft", "energy_above_hull_meV_per_atom": 36, "magnetic_order": "none"}, "notes_on_the_results": {"notes": ["Every transition is moved up by 1.20 eV, which makes the least direct gap 4.96 eV, as in HSE06. The band gap in HSE06 is 4.86 eV, and without phonons nothing is absorbed between the two.", "The transition across r²SCAN's least direct gap, at M, is forbidden or nearly so: its Kane energy 2|p|²/m is under 0.01 eV. The first transition at that point whose mean Kane energy is 1 eV or more lies 1.89 eV higher.", "The polarisations' onsets lie close together: their spread, from where one reaches 1 per μm to where all do, is 0.02 eV.", "Up to 12 eV, the mean ε₂, smoothed, has 5 peaks, of which the lowest in energy and the most prominent are 4.7 at 5.3 eV, 5.1 at 6.8 eV, 4.3 at 9.2 eV and 4.3 at 10.0 eV."]}, "run_times": {"this_property": ["HSE06 single point with band energies (12 atoms, 36 k-points, bands at 3 k-points): 14 s on 16 vCPUs (AMD EPYC).", "r²SCAN single point with independent-particle optics, 2 runs (12 atoms, 150 k-points): 15 s (1 k-point for the optics, 37 empty bands) and 9.6 min (52 empty bands) on 4 vCPUs (AMD EPYC).", "Together these used 43 vCPU-minutes."]}}